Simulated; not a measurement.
{"formula": "WO3", "space_group": "P2_1/c", "property": "point defect", "of": {"defect": "interstitial O"}, "method": {"name": "r²SCAN supercell at one k-point, searched from several starting structures in PBEsol, corrected for its size, and set against HSE06's band edges, with the energies of the states that are stable or nearly so from a larger supercell of 128 atoms", "program": "VASP 6.6.1, with our DFT code for the band edges and the permittivity, and pydefect 0.10.1 for the correction", "known_error": "This sort of defect wasn't checked systematically, but donors' levels deeper than 0.1 eV were 0.4 eV from measured ones on average, and anion vacancies' 0.6 eV; formation energies were 0.5 eV off for Schottky and Frenkel pairs, nearly all in halides, and a like calculation of neutral oxygen vacancies was 0.8 eV off; those tests had no larger supercell."}, "notes": ["Charges from +2 to −2 were calculated, in a supercell of 64 atoms whose images lie 10.5 Å apart. There, at one mean-value k-point, away from Γ, VASP relaxed 42 defect structures with PBEsol, and then, with r²SCAN, the best at each charge that the defect held. A relaxation stops, often at its first step in the second functional, once it is predicted to gain under 4 meV more in the first or 8 meV in the second, and that gain is counted. One that runs out of steps may have up to 50 meV left. The size correction (after Kumagai and Oba) uses a static permittivity of 11 to over 200 by axis.", "Each charge's spin was chosen in PBEsol, at a k-point that splits degenerate levels, so a higher one may be the true one. Only its likeliest places were calculated, so a lower one may have been missed. Only the nearest neighbours are listed, so longer bonds may be left out. In such a compound of W, HSE06's gap may be too wide as well as too narrow, and the levels' depths err with it. The edges' error also passes into the formation energies of charged states, and of those with a shallow or localised carrier.", "The remaining notes are on the crystal's structure and ground state.", "The gap in r²SCAN is typically 20 to 30% too narrow, by our tests."], "structure": {"cell": {"a": 7.341, "b": 7.554, "c": 10.603, "beta": 133.12}, "sites": [["W", "4e", 0.0331, 0.0301, 0.2807], ["W", "4e", 0.4688, 0.5255, 0.7168], ["O", "4e", 0.0229, 0.2406, 0.7353], ["O", "4e", 0.2134, 0.0106, 0.9951], ["O", "4e", 0.2238, 0.0355, 0.5055], ["O", "4e", 0.2787, 0.5339, 0.2787], ["O", "4e", 0.2801, 0.5336, 0.7807], ["O", "4e", 0.5026, 0.7405, 0.2206]], "relaxed_in": "r²SCAN", "starting_structure": "a measured one from the Crystallography Open Database"}, "values": {"host_band_gap_eV": 2.9, "stable_charges": [2, 0, -2], "further_charges_may_be_stable": true, "transition_levels": [{"charges": "+2/0", "above_valence_band_eV": 1.62, "below_conduction_band_eV": 1.28}, {"charges": "0/-2", "above_valence_band_eV": 2.58, "below_conduction_band_eV": 0.32}], "formation_energy_with_fermi_level_at_valence_band_top_eV": {"+2": -0.43, "+1": 1.23, "0": 2.82, "-1": 5.86, "-2": 7.99}, "formation_energy_with_fermi_level_in_mid_gap_eV": 2.47, "growth_for_these_energies": {"favours_the_defect": "most", "chemical_potentials_from_elements_at_0_K_eV": {"O": -1.1}, "in_equilibrium_with": ["O₂ gas at 1000 K and 1 bar"]}, "opposite_growth": {"chemical_potentials_from_elements_at_0_K_eV": {"O": -2.29}, "in_equilibrium_with": ["solid W₉O₂₆ (structure by analogy)"], "adds_to_formation_energy_eV": 1.19}, "capture_of_a_carrier": {"charge_before": 0, "captures": "hole", "zero_phonon_line_eV": 1.59, "relaxation_energy_eV": 1.18, "mean_phonon_energy_meV": 38, "huang_rhys_factor": 31.3, "classical_barrier_to_nonradiative_capture_eV": 0.04, "emission_peak_if_radiative_eV": null, "emission_width_at_300_K_eV": null}}, "ground_state": {"method": "r²SCAN", "program": "our DFT code", "energy_above_hull_meV_per_atom": 0, "magnetic_order": "none"}, "notes_on_the_results": {"notes": ["Aligned by the mean electrostatic potential, HSE06's valence-band top lies 0.67 eV below r²SCAN's, and its conduction-band bottom 0.30 eV above r²SCAN's, whose gap is 1.93 eV with the supercell's settings. These values leave out spin–orbit coupling, which narrows the ground state's gap by 0.08 eV. Unless it is said below, a deep level stays put while those edges move, so its depth changes by that edge's shift.", "With r²SCAN, VASP also relaxed the states that are stable or nearly so in a larger supercell, of 128 atoms whose images lie 13.0 Å apart, and corrected them likewise. That changed their energies by +0.07 eV at +2, +0.08 eV at +1, +0.04 eV at 0, +0.05 eV at −1 and 0.00 eV at −2. The results include those changes, while the structures, the relaxation that follows a capture and any other state's energy are the first cell's. Counting from the valence-band top, the first cell alone gave (+2/0) at 1.64 eV; (0/−2) at 2.60 eV.", "The level (+2/0) takes more than one electron at once, but there the charge +1 lies 0.03 eV higher, so near that a negative U isn't shown. The level (0/−2) takes more than one electron at once (negative U), and there the charge −1 lies 0.45 eV higher.", "At a charge of −2, it has 2 W at 1.91 to 2.01 Å and 1 O at 2.25 Å, and one O atom has moved 0.8 Å away from it. At a charge of 0, it has 1 O at 1.45 Å. At a charge of +2, it has 2 O at 1.40 to 1.48 Å.", "From its element at 0 K, whatever else that would form, it costs 1.10 eV less.", "At a charge of 0 the defect can capture a hole from the valence-band top, which frees 1.59 eV. The atoms then move, by 4.6 amu^½ Å in mass-weighted distance, and give 1.18 eV to phonons, so the emission peaks at 0.41 eV. Of that relaxation, 0.29 eV is the correction for the cell's size, mostly for the ions' polarisation beyond it. The motion and its forces are only those within the cell. By the forces that set off that motion, the phonons' mean energy is 38 meV, and so the Huang–Rhys factor is 31. That makes the band 0.50 eV wide at half its height in the cold, and 0.63 eV at 300 K. The two states' parabolas cross 0.04 eV up, which is the classical barrier to capture without light. Any error in HSE06's gap passes into these energies. This capture is at the level (+1/0), 1.59 eV above the valence-band top and 1.31 eV below the conduction-band bottom. That isn't among the levels above, since the state at a charge of +1 misses being stable by 0.03 eV where it comes nearest. In that state, with one unpaired electron and 89% of the atoms' spin on two O, it has 1 O at 1.32 Å. Stiff modes rule the phonons' mean energy, so the Huang–Rhys factor is a lower bound. By these energies so much of what the capture frees goes to phonons that it would hardly give light, so its peak and width are only for information. The hole is taken from its band's edge, though by this method it first traps itself in this crystal, by 0.34 eV, which would lower the zero-phonon line by as much. In our tests in GaN, this method's emission peaks were 0.15 to 0.9 eV too low.", "O₂ is taken as no richer than at 1000 K and 1 bar, and all else is at 0 K. With the Fermi level less than 0.21 eV above the valence-band top its energy is below zero, so it would form until it had pushed the Fermi level back."]}, "run_times": {"this_property": ["Our DFT code, HSE06 single point with band energies (32 atoms, 3×3×3 k-mesh, bands at 6 k-points): 4.5 min on 16 vCPUs (AMD EPYC).", "Our DFT code, r²SCAN single point with band energies (32 atoms, 54 k-points, bands at 4 k-points): 7 s on 16 vCPUs (AMD EPYC).", "Our DFT code, r²SCAN DFPT Γ-point phonons, permittivity and Born charges with their ground state (32 atoms, 36 k-points, 36-point k-mesh for the density and further k-points of its own for the field's response): 10 s on one H100 GPU.", "Our DFT code, r²SCAN DFPT Γ-point phonons with their ground state (32 atoms, 128 k-points): 2.9 min on 16 vCPUs (AMD EPYC).", "pydefect, finite-size charge corrections, 39 runs: 2 to 4 s each on 4 vCPUs (AMD EPYC), summing to 1.8 min.", "Its runs, timed or not, include those on the perfect crystal, and any on an element, but not those behind its hull of competing phases."]}}